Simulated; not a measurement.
{"formula": "Ca2RhHfO6", "space_group": "P2_1/c", "property": "plasma frequency and Fermi velocity", "method": {"name": "r²SCAN", "program": "The DFT code and BoltzTraP2 26.3.1", "known_error": "In our tests on 28 metals, its plasma frequencies missed the measured ones by 13% in the median and were mostly too high, most of all in the magnets Fe and FeSn, at 1.7 and 2.6 times the measured."}, "notes": ["BoltzTraP2 interpolated the bands from 638 irreducible k-points. The sums over the Fermi surface are at 300 K, without spin–orbit coupling. The plasma frequency is Drude's, unscreened. All electrons are taken to have one mean free path λ, which isn't calculated. Correlations that make electrons heavier are left out.", "These are the figures of the magnetic order that is given, and can change much with that order.", "The remaining notes are on the crystal's structure and ground state.", "Without a U, r²SCAN can turn an insulating oxide or halide with moments into a metal.", "The magnetic orders were compared without spin–orbit coupling, which is strong on Rh, and can change which is lowest.", "r²SCAN can give a metal moments that are too large, or that the real one lacks, and can choose the wrong order."], "caution": "Some of these results are doubtful; see the notes after them.", "structure": {"cell": {"a": 5.478, "b": 5.628, "c": 9.495, "beta": 125.02}, "sites": [["Ca", "4e", 0.2343, 0.0518, 0.7494], ["Rh", "2a", 0, 0, 0], ["Hf", "2d", 0.5, 0, 0.5], ["O", "4e", 0.1468, 0.2098, 0.4509], ["O", "4e", 0.243, 0.7041, 0.4481], ["O", "4e", 0.3386, 0.029, 0.2441]], "relaxed_in": "r²SCAN", "starting_structure": "a calculated one from the Alexandria database"}, "values": {"plasma_frequency_eV": 0.3, "rms_fermi_velocity_1e5_m_per_s": 0.63, "resistivity_times_mean_free_path_1e-16_ohm_m2": 386, "lowest_plasma_frequency_eV": 0.25, "highest_plasma_frequency_eV": 0.33, "resistivity_times_mean_free_path_along_best_axis_1e-16_ohm_m2": 335, "resistivity_times_mean_free_path_along_worst_axis_1e-16_ohm_m2": 517, "spin_polarisation_of_current_percent": -100}, "ground_state": {"method": "r²SCAN", "program": "dft", "energy_above_hull_meV_per_atom": 38, "magnetic_order": "ferromagnetic"}, "notes_on_the_results": {"notes": ["The plasma frequency is 0.33 eV along b, 0.32 at 21° from the normal to the bc plane and 0.25 along [10−1], with a root mean square of 0.30.", "The resistivity times λ is 335 × 10⁻¹⁶ Ω m² at 20° from the normal to the bc plane, 351 along b and 517 along [10−1], with a harmonic mean of 386.", "The mean plasma frequency is 0.00 eV for the majority spin and 0.30 eV for the minority spin, which add in squares. In these sums the two spins have 0.00 and 0.10 states per eV and atom. With one relaxation time, the current's spin polarisation is 100%, in favour of the minority spin.", "In this method it has few carriers, whose number rests on a slight overlap of the bands, so these figures are only rough."]}, "run_times": {"this_property": ["r²SCAN single point with band energies, 6 runs (20 atoms, 448 k-points, spin-polarised): from 54 s (bands at 92 k-points) to 83 s (bands at 320 k-points) on 16 vCPUs (AMD EPYC), summing to 7.1 min.", "BoltzTraP2, band interpolation and Boltzmann transport, 3 runs (20 atoms): from 4 s (9 bands, 92 irreducible k-points) to 5 s (10 bands, 638 irreducible k-points) on 4 vCPUs (AMD EPYC), summing to 13 s.", "Together these used 1.9 vCPU-hours."]}}